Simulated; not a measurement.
{"formula": "Mg2In", "space_group": "P-62m", "property": "orbital make-up of the electronic states", "method": {"name": "r²SCAN, with Löwdin's projections of the states", "program": "our DFT code", "known_error": "In our tests on 61 crystals, our DFT code and VASP agreed within 0.05 eV on a centre and 1 point on a share nine times in ten, but another choice of orbitals often changes a share by 10 to 60% of itself, and typically moves a centre by 0.1 eV, or by 0.3 for an early metal's d and 0.7 for a metal's p."}, "notes": ["Our DFT code projects the states on free atoms' orbitals, made orthogonal by Löwdin's method, and our own script averages over energy, so counts and shares are approximate.", "A shell's centre is the mean energy of the middle 80% of its filled states, over all its element's atoms, and its marks are the means around their 10% and 90% points. Its count includes its share of the bonds, so a formally empty shell has one too.", "Energies are from the Fermi level, and states are counted down to −17 eV. A shell may have gaps between its marks, so its centre is a mean and needn't be a level. Weight in a distant band can pull a mark far out, and the centre too.", "Densities of states are of both spins, and are converged to about 5%, except beside narrow peaks and in dips. Those at the Fermi level are averaged over about 0.1 eV, so beside a steep edge they take in its tail.", "These states are calculated without spin–orbit coupling, which would split In 5p."], "caution": "Some of these results are doubtful; see the notes after them.", "values": {"filled_shells": {"In 5s": {"electrons_per_atom": 1.6, "centre_eV": -5.75, "lower_mark_eV": -8.0, "upper_mark_eV": -1.9}, "In 5p": {"electrons_per_atom": 3.5, "centre_eV": -2.58, "lower_mark_eV": -5.5, "upper_mark_eV": -0.6}}, "states_at_the_fermi_level_per_eV_per_atom": 0.32, "mean_states_per_eV_per_atom_in_ranges_from_the_fermi_level": {"−1.5 to 0 eV": 0.35, "−0.3 to 0 eV": 0.37, "0 to 0.3 eV": 0.31, "0 to 1.5 eV": 0.36}, "shares_at_the_fermi_level_percent": {"In 5p": 44, "In 5s": 8, "the rest": 47}, "states_at_the_fermi_level_per_eV_per_atom_of_its_element": {"In 5s": 0.082, "In 5p": 0.43}}, "structure": {"cell": {"a": 8.309, "c": 3.406}, "sites": [["Mg", "3f", 0.3693, 0, 0], ["Mg", "3g", 0.7076, 0, 0.5], ["In", "1a", 0, 0, 0], ["In", "2d", "1/3", "2/3", 0.5]], "relaxed_in": "r²SCAN", "starting_structure": "a calculated one from the Materials Project"}, "ground_state": {"method": "r²SCAN", "program": "our DFT code", "energy_above_hull_meV_per_atom": 0, "magnetic_order": "none"}, "notes_on_the_results": {"notes": ["Within 1.5 eV of the Fermi level the density of states, per eV and atom and averaged over about 0.1 eV, is highest (0.48) at +1.35 eV. Within 1.5 eV of the Fermi level it is lowest (0.28) at −0.80 eV.", "The rest of the states lies in shells that aren't named, such as most elements' outer s, or in no orbital, as between the atoms. At the Fermi level it is so large that the named shells are a poor description. Most metals' empty p shells aren't projected on, so their neighbours' counts and shares take in part of that weight."]}, "run_times": {"this_property": ["Our DFT code, r²SCAN single point with density of states (9 atoms, 250 k-points, 1,539-point k-mesh for the density of states): 69 s on 4 vCPUs (Intel Xeon)."]}}